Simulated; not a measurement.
{"series": "on Si(111), with one H on each top Si atom: MMe₃ binds at Si–H and loses Me as CH₄", "what_changes": "the central atom M", "about": "These values are gathered from the members' own records, and the series may have further members that aren't given here. A pair of members is compared in the methods that have both. The methods disagree on it if two put it in opposite orders, each by more than any stated margin, and it's otherwise too close to tell if one is within that margin. Signs are counted likewise. A percentage is null where the mean size is within the margin. Agreement between methods doesn't show that they're right.", "quantities": [{"quantity": "the barrier from the lowest earlier minimum on the surface to the saddle, in eV", "methods_and_checks": ["Plane-wave PAW DFT on slabs in VASP 6.6.1, with no zero-point terms. A learned potential proposed the structures, r²SCAN+rVV10 converged them, and any other method is a single point on those. This sort of step hasn't been checked against measurements. Where 17 of our saddles' energies from the gas were set against experiments, mostly for small molecules on silicon and metals, r²SCAN+rVV10 was off by 0.38 eV on average (70% of their mean size), and too low in 16. On the same structures the error was 0.30 eV (55%) in rev-vdW-DF2, 0.28 eV (51%) in RPBE. These checks, and any counts of repeated searches, are from calculations in our DFT code, another code. On our DFT code's structures for 81 cases, VASP's barriers and energies differed from that code's by a mean 0.016 eV in r²SCAN+rVV10 (1.4% of their mean size), by 0.009 eV or less in HSE06-D3(BJ) and RPBE (under 1%), and by 0.031 eV in rev-vdW-DF2 (3%). In the 38 quickest of 64 cases that were repeated whole, r²SCAN+rVV10's values differed by a median 0.013 eV (1%). But three of those searches ended with another path or site, and had values up to fourfold, or 1.5 eV, apart. RPBE has no dispersion term, so can put a state that dispersion binds, as it does a large adsorbed molecule, far too high. The methods' agreement is therefore also counted without it. A value “on a cluster” is a hybrid's on the slab, corrected to the named method on a cluster that is cut from it, and so isn't independent of that hybrid's."], "members": [{"member": "Al (monomer)", "r²SCAN+rVV10": 0.96, "CCSD(T) on a cluster": 1.3, "HSE06-D3(BJ)": 1.03, "rev-vdW-DF2": 0.95, "RPBE": 1.17, "ωB97M-V on a cluster": 1.34}, {"member": "Ga", "r²SCAN+rVV10": 1.11, "CCSD(T) on a cluster": 1.4, "HSE06-D3(BJ)": 1.18, "rev-vdW-DF2": 1.09, "RPBE": 1.4, "ωB97M-V on a cluster": 1.46}, {"member": "In", "r²SCAN+rVV10": 1.08, "CCSD(T) on a cluster": 1.38, "HSE06-D3(BJ)": 1.15, "rev-vdW-DF2": 1.05, "RPBE": 1.34, "ωB97M-V on a cluster": 1.43}], "agreement": {"margin": 0.03, "all methods but CCSD(T) on a cluster and RPBE and ωB97M-V on a cluster": {"on_each_member's_sign": {"agree": 3, "disagree": 0}, "on_each_pair's_order": {"agree": 2, "disagree": 0, "too_close_to_tell": 1}}, "all methods": {"on_each_member's_sign": {"agree": 3, "disagree": 0}, "on_each_pair's_order": {"agree": 2, "disagree": 0, "too_close_to_tell": 1}}, "HSE06-D3(BJ) against r²SCAN+rVV10": {"on_each_member's_sign": {"agree": 3, "disagree": 0}, "on_each_pair's_order": {"agree": 2, "disagree": 0, "too_close_to_tell": 1}, "mean_difference": 0.07, "mean_absolute_difference_as_percent_of_the_mean_size": 6.7, "mean_absolute_difference_in_changes_between_members_as_percent_of_their_mean_size": 0.0}, "rev-vdW-DF2 against r²SCAN+rVV10": {"on_each_member's_sign": {"agree": 3, "disagree": 0}, "on_each_pair's_order": {"agree": 2, "disagree": 0, "too_close_to_tell": 1}, "mean_difference": -0.02, "mean_absolute_difference_as_percent_of_the_mean_size": 1.9, "mean_absolute_difference_in_changes_between_members_as_percent_of_their_mean_size": 13.3}, "CCSD(T) on a cluster against r²SCAN+rVV10": {"on_each_member's_sign": {"agree": 3, "disagree": 0}, "on_each_pair's_order": {"agree": 2, "disagree": 0, "too_close_to_tell": 1}, "mean_difference": 0.31, "mean_absolute_difference_as_percent_of_the_mean_size": 29.5, "mean_absolute_difference_in_changes_between_members_as_percent_of_their_mean_size": 33.3}, "RPBE against r²SCAN+rVV10": {"on_each_member's_sign": {"agree": 3, "disagree": 0}, "on_each_pair's_order": {"agree": 2, "disagree": 0, "too_close_to_tell": 1}, "mean_difference": 0.253, "mean_absolute_difference_as_percent_of_the_mean_size": 24.1, "mean_absolute_difference_in_changes_between_members_as_percent_of_their_mean_size": 53.3}, "ωB97M-V on a cluster against r²SCAN+rVV10": {"on_each_member's_sign": {"agree": 3, "disagree": 0}, "on_each_pair's_order": {"agree": 2, "disagree": 0, "too_close_to_tell": 1}, "mean_difference": 0.36, "mean_absolute_difference_as_percent_of_the_mean_size": 34.3, "mean_absolute_difference_in_changes_between_members_as_percent_of_their_mean_size": 20.0}}}, {"quantity": "the largest rise on the whole way from the reactants to the products, any desorption included, in eV", "methods_and_checks": ["Plane-wave PAW DFT on slabs in VASP 6.6.1, with no zero-point terms. A learned potential proposed the structures, r²SCAN+rVV10 converged them, and any other method is a single point on those. This sort of step hasn't been checked against measurements. Where 17 of our saddles' energies from the gas were set against experiments, mostly for small molecules on silicon and metals, r²SCAN+rVV10 was off by 0.38 eV on average (70% of their mean size), and too low in 16. On the same structures the error was 0.30 eV (55%) in rev-vdW-DF2, 0.28 eV (51%) in RPBE. These checks, and any counts of repeated searches, are from calculations in our DFT code, another code. On our DFT code's structures for 81 cases, VASP's barriers and energies differed from that code's by a mean 0.016 eV in r²SCAN+rVV10 (1.4% of their mean size), by 0.009 eV or less in HSE06-D3(BJ) and RPBE (under 1%), and by 0.031 eV in rev-vdW-DF2 (3%). In the 38 quickest of 64 cases that were repeated whole, r²SCAN+rVV10's values differed by a median 0.013 eV (1%). But three of those searches ended with another path or site, and had values up to fourfold, or 1.5 eV, apart. RPBE has no dispersion term, so can put a state that dispersion binds, as it does a large adsorbed molecule, far too high. The methods' agreement is therefore also counted without it. A value “on a cluster” is a hybrid's on the slab, corrected to the named method on a cluster that is cut from it, and so isn't independent of that hybrid's."], "members": [{"member": "Al (monomer)", "r²SCAN+rVV10": 0.96, "CCSD(T) on a cluster": 1.3, "HSE06-D3(BJ)": 1.03, "rev-vdW-DF2": 0.95, "RPBE": 1.33, "ωB97M-V on a cluster": 1.34}, {"member": "Ga", "r²SCAN+rVV10": 1.11, "CCSD(T) on a cluster": 1.4, "HSE06-D3(BJ)": 1.18, "rev-vdW-DF2": 1.09, "RPBE": 1.59, "ωB97M-V on a cluster": 1.46}, {"member": "In", "r²SCAN+rVV10": 1.08, "CCSD(T) on a cluster": 1.38, "HSE06-D3(BJ)": 1.15, "rev-vdW-DF2": 1.05, "RPBE": 1.52, "ωB97M-V on a cluster": 1.43}], "agreement": {"margin": 0.03, "all methods but CCSD(T) on a cluster and RPBE and ωB97M-V on a cluster": {"on_each_member's_sign": {"agree": 3, "disagree": 0}, "on_each_pair's_order": {"agree": 2, "disagree": 0, "too_close_to_tell": 1}}, "all methods": {"on_each_member's_sign": {"agree": 3, "disagree": 0}, "on_each_pair's_order": {"agree": 2, "disagree": 0, "too_close_to_tell": 1}}, "HSE06-D3(BJ) against r²SCAN+rVV10": {"on_each_member's_sign": {"agree": 3, "disagree": 0}, "on_each_pair's_order": {"agree": 2, "disagree": 0, "too_close_to_tell": 1}, "mean_difference": 0.07, "mean_absolute_difference_as_percent_of_the_mean_size": 6.7, "mean_absolute_difference_in_changes_between_members_as_percent_of_their_mean_size": 0.0}, "rev-vdW-DF2 against r²SCAN+rVV10": {"on_each_member's_sign": {"agree": 3, "disagree": 0}, "on_each_pair's_order": {"agree": 2, "disagree": 0, "too_close_to_tell": 1}, "mean_difference": -0.02, "mean_absolute_difference_as_percent_of_the_mean_size": 1.9, "mean_absolute_difference_in_changes_between_members_as_percent_of_their_mean_size": 13.3}, "CCSD(T) on a cluster against r²SCAN+rVV10": {"on_each_member's_sign": {"agree": 3, "disagree": 0}, "on_each_pair's_order": {"agree": 2, "disagree": 0, "too_close_to_tell": 1}, "mean_difference": 0.31, "mean_absolute_difference_as_percent_of_the_mean_size": 29.5, "mean_absolute_difference_in_changes_between_members_as_percent_of_their_mean_size": 33.3}, "RPBE against r²SCAN+rVV10": {"on_each_member's_sign": {"agree": 3, "disagree": 0}, "on_each_pair's_order": {"agree": 2, "disagree": 0, "too_close_to_tell": 1}, "mean_difference": 0.43, "mean_absolute_difference_as_percent_of_the_mean_size": 41.0, "mean_absolute_difference_in_changes_between_members_as_percent_of_their_mean_size": 73.3}, "ωB97M-V on a cluster against r²SCAN+rVV10": {"on_each_member's_sign": {"agree": 3, "disagree": 0}, "on_each_pair's_order": {"agree": 2, "disagree": 0, "too_close_to_tell": 1}, "mean_difference": 0.36, "mean_absolute_difference_as_percent_of_the_mean_size": 34.3, "mean_absolute_difference_in_changes_between_members_as_percent_of_their_mean_size": 20.0}}}, {"quantity": "the saddle's energy from the gas, in eV", "methods_and_checks": ["Plane-wave PAW DFT on slabs in VASP 6.6.1, with no zero-point terms. A learned potential proposed the structures, r²SCAN+rVV10 converged them, and any other method is a single point on those. This sort of step hasn't been checked against measurements. Where 17 of our saddles' energies from the gas were set against experiments, mostly for small molecules on silicon and metals, r²SCAN+rVV10 was off by 0.38 eV on average (70% of their mean size), and too low in 16. On the same structures the error was 0.30 eV (55%) in rev-vdW-DF2, 0.28 eV (51%) in RPBE. These checks, and any counts of repeated searches, are from calculations in our DFT code, another code. On our DFT code's structures for 81 cases, VASP's barriers and energies differed from that code's by a mean 0.016 eV in r²SCAN+rVV10 (1.4% of their mean size), by 0.009 eV or less in HSE06-D3(BJ) and RPBE (under 1%), and by 0.031 eV in rev-vdW-DF2 (3%). In the 38 quickest of 64 cases that were repeated whole, r²SCAN+rVV10's values differed by a median 0.013 eV (1%). But three of those searches ended with another path or site, and had values up to fourfold, or 1.5 eV, apart. RPBE has no dispersion term, so can put a state that dispersion binds, as it does a large adsorbed molecule, far too high. The methods' agreement is therefore also counted without it. A value “on a cluster” is a hybrid's on the slab, corrected to the named method on a cluster that is cut from it, and so isn't independent of that hybrid's."], "members": [{"member": "Al (monomer)", "r²SCAN+rVV10": 0.54, "CCSD(T) on a cluster": 0.81, "HSE06-D3(BJ)": 0.48, "rev-vdW-DF2": 0.49, "RPBE": 1.33, "ωB97M-V on a cluster": 0.85}, {"member": "Ga", "r²SCAN+rVV10": 0.72, "CCSD(T) on a cluster": 0.93, "HSE06-D3(BJ)": 0.67, "rev-vdW-DF2": 0.69, "RPBE": 1.59, "ωB97M-V on a cluster": 1.01}, {"member": "In", "r²SCAN+rVV10": 0.67, "CCSD(T) on a cluster": 0.86, "HSE06-D3(BJ)": 0.6, "rev-vdW-DF2": 0.62, "RPBE": 1.52, "ωB97M-V on a cluster": 0.93}], "agreement": {"margin": 0.03, "all methods but CCSD(T) on a cluster and RPBE and ωB97M-V on a cluster": {"on_each_member's_sign": {"agree": 3, "disagree": 0}, "on_each_pair's_order": {"agree": 3, "disagree": 0}}, "all methods": {"on_each_member's_sign": {"agree": 3, "disagree": 0}, "on_each_pair's_order": {"agree": 3, "disagree": 0}}, "HSE06-D3(BJ) against r²SCAN+rVV10": {"on_each_member's_sign": {"agree": 3, "disagree": 0}, "on_each_pair's_order": {"agree": 3, "disagree": 0}, "mean_difference": -0.06, "mean_absolute_difference_as_percent_of_the_mean_size": 9.3, "mean_absolute_difference_in_changes_between_members_as_percent_of_their_mean_size": 11.1}, "rev-vdW-DF2 against r²SCAN+rVV10": {"on_each_member's_sign": {"agree": 3, "disagree": 0}, "on_each_pair's_order": {"agree": 3, "disagree": 0}, "mean_difference": -0.0433, "mean_absolute_difference_as_percent_of_the_mean_size": 6.7, "mean_absolute_difference_in_changes_between_members_as_percent_of_their_mean_size": 11.1}, "CCSD(T) on a cluster against r²SCAN+rVV10": {"on_each_member's_sign": {"agree": 3, "disagree": 0}, "on_each_pair's_order": {"agree": 3, "disagree": 0}, "mean_difference": 0.223, "mean_absolute_difference_as_percent_of_the_mean_size": 34.7, "mean_absolute_difference_in_changes_between_members_as_percent_of_their_mean_size": 44.4}, "RPBE against r²SCAN+rVV10": {"on_each_member's_sign": {"agree": 3, "disagree": 0}, "on_each_pair's_order": {"agree": 3, "disagree": 0}, "mean_difference": 0.837, "mean_absolute_difference_as_percent_of_the_mean_size": 130.1, "mean_absolute_difference_in_changes_between_members_as_percent_of_their_mean_size": 44.4}, "ωB97M-V on a cluster against r²SCAN+rVV10": {"on_each_member's_sign": {"agree": 3, "disagree": 0}, "on_each_pair's_order": {"agree": 3, "disagree": 0}, "mean_difference": 0.287, "mean_absolute_difference_as_percent_of_the_mean_size": 44.6, "mean_absolute_difference_in_changes_between_members_as_percent_of_their_mean_size": 27.8}}}, {"quantity": "the adsorption energy, in eV", "methods_and_checks": ["Plane-wave PAW DFT on slabs in VASP 6.6.1, with no zero-point terms. A learned potential proposed the structures, r²SCAN+rVV10 converged them, and any other method is a single point on those. This sort of step hasn't been checked against measurements. Where 17 of our saddles' energies from the gas were set against experiments, mostly for small molecules on silicon and metals, r²SCAN+rVV10 was off by 0.38 eV on average (70% of their mean size), and too low in 16. On the same structures the error was 0.30 eV (55%) in rev-vdW-DF2, 0.28 eV (51%) in RPBE. These checks, and any counts of repeated searches, are from calculations in our DFT code, another code. On our DFT code's structures for 81 cases, VASP's barriers and energies differed from that code's by a mean 0.016 eV in r²SCAN+rVV10 (1.4% of their mean size), by 0.009 eV or less in HSE06-D3(BJ) and RPBE (under 1%), and by 0.031 eV in rev-vdW-DF2 (3%). In the 38 quickest of 64 cases that were repeated whole, r²SCAN+rVV10's values differed by a median 0.013 eV (1%). But three of those searches ended with another path or site, and had values up to fourfold, or 1.5 eV, apart. RPBE has no dispersion term, so can put a state that dispersion binds, as it does a large adsorbed molecule, far too high. The methods' agreement is therefore also counted without it. A value “on a cluster” is a hybrid's on the slab, corrected to the named method on a cluster that is cut from it, and so isn't independent of that hybrid's."], "members": [{"member": "Al (monomer)", "r²SCAN+rVV10": -0.42, "CCSD(T) on a cluster": -0.49, "HSE06-D3(BJ)": -0.56, "rev-vdW-DF2": -0.46, "RPBE": 0.15, "ωB97M-V on a cluster": -0.49}, {"member": "Ga", "r²SCAN+rVV10": -0.39, "CCSD(T) on a cluster": -0.46, "HSE06-D3(BJ)": -0.51, "rev-vdW-DF2": -0.41, "RPBE": 0.19, "ωB97M-V on a cluster": -0.45}, {"member": "In", "r²SCAN+rVV10": -0.41, "CCSD(T) on a cluster": -0.51, "HSE06-D3(BJ)": -0.56, "rev-vdW-DF2": -0.43, "RPBE": 0.18, "ωB97M-V on a cluster": -0.5}], "agreement": {"margin": 0.03, "all methods but CCSD(T) on a cluster and RPBE and ωB97M-V on a cluster": {"on_each_member's_sign": {"agree": 3, "disagree": 0}, "on_each_pair's_order": {"agree": 0, "disagree": 0, "too_close_to_tell": 3}}, "all methods": {"on_each_member's_sign": {"agree": 0, "disagree": 3}, "on_each_pair's_order": {"agree": 0, "disagree": 0, "too_close_to_tell": 3}}, "HSE06-D3(BJ) against r²SCAN+rVV10": {"on_each_member's_sign": {"agree": 3, "disagree": 0}, "on_each_pair's_order": {"agree": 0, "disagree": 0, "too_close_to_tell": 3}, "mean_difference": -0.137, "mean_absolute_difference_as_percent_of_the_mean_size": 33.6, "mean_absolute_difference_in_changes_between_members_as_percent_of_their_mean_size": null}, "rev-vdW-DF2 against r²SCAN+rVV10": {"on_each_member's_sign": {"agree": 3, "disagree": 0}, "on_each_pair's_order": {"agree": 0, "disagree": 0, "too_close_to_tell": 3}, "mean_difference": -0.0267, "mean_absolute_difference_as_percent_of_the_mean_size": 6.6, "mean_absolute_difference_in_changes_between_members_as_percent_of_their_mean_size": null}, "CCSD(T) on a cluster against r²SCAN+rVV10": {"on_each_member's_sign": {"agree": 3, "disagree": 0}, "on_each_pair's_order": {"agree": 0, "disagree": 0, "too_close_to_tell": 3}, "mean_difference": -0.08, "mean_absolute_difference_as_percent_of_the_mean_size": 19.7, "mean_absolute_difference_in_changes_between_members_as_percent_of_their_mean_size": null}, "RPBE against r²SCAN+rVV10": {"on_each_member's_sign": {"agree": 0, "disagree": 3}, "on_each_pair's_order": {"agree": 0, "disagree": 0, "too_close_to_tell": 3}, "mean_difference": 0.58, "mean_absolute_difference_as_percent_of_the_mean_size": 142.6, "mean_absolute_difference_in_changes_between_members_as_percent_of_their_mean_size": null}, "ωB97M-V on a cluster against r²SCAN+rVV10": {"on_each_member's_sign": {"agree": 3, "disagree": 0}, "on_each_pair's_order": {"agree": 0, "disagree": 0, "too_close_to_tell": 3}, "mean_difference": -0.0733, "mean_absolute_difference_as_percent_of_the_mean_size": 18.0, "mean_absolute_difference_in_changes_between_members_as_percent_of_their_mean_size": null}}}, {"quantity": "the reaction energy, in eV", "methods_and_checks": ["Plane-wave PAW DFT on slabs in VASP 6.6.1, with no zero-point terms. A learned potential proposed the structures, r²SCAN+rVV10 converged them, and any other method is a single point on those. This sort of step hasn't been checked against measurements. Where 17 of our saddles' energies from the gas were set against experiments, mostly for small molecules on silicon and metals, r²SCAN+rVV10 was off by 0.38 eV on average (70% of their mean size), and too low in 16. On the same structures the error was 0.30 eV (55%) in rev-vdW-DF2, 0.28 eV (51%) in RPBE. These checks, and any counts of repeated searches, are from calculations in our DFT code, another code. On our DFT code's structures for 81 cases, VASP's barriers and energies differed from that code's by a mean 0.016 eV in r²SCAN+rVV10 (1.4% of their mean size), by 0.009 eV or less in HSE06-D3(BJ) and RPBE (under 1%), and by 0.031 eV in rev-vdW-DF2 (3%). In the 38 quickest of 64 cases that were repeated whole, r²SCAN+rVV10's values differed by a median 0.013 eV (1%). But three of those searches ended with another path or site, and had values up to fourfold, or 1.5 eV, apart. RPBE has no dispersion term, so can put a state that dispersion binds, as it does a large adsorbed molecule, far too high. The methods' agreement is therefore also counted without it. A value “on a cluster” is a hybrid's on the slab, corrected to the named method on a cluster that is cut from it, and so isn't independent of that hybrid's."], "members": [{"member": "Al (monomer)", "r²SCAN+rVV10": -0.69, "CCSD(T) on a cluster": -0.74, "HSE06-D3(BJ)": -0.86, "rev-vdW-DF2": -0.74, "RPBE": -0.39, "ωB97M-V on a cluster": -0.67}, {"member": "Ga", "r²SCAN+rVV10": -0.93, "CCSD(T) on a cluster": -0.96, "HSE06-D3(BJ)": -1.07, "rev-vdW-DF2": -0.94, "RPBE": -0.57, "ωB97M-V on a cluster": -0.92}, {"member": "In", "r²SCAN+rVV10": -1.23, "CCSD(T) on a cluster": -1.28, "HSE06-D3(BJ)": -1.4, "rev-vdW-DF2": -1.23, "RPBE": -0.85, "ωB97M-V on a cluster": -1.25}], "agreement": {"margin": 0.03, "all methods but CCSD(T) on a cluster and RPBE and ωB97M-V on a cluster": {"on_each_member's_sign": {"agree": 3, "disagree": 0}, "on_each_pair's_order": {"agree": 3, "disagree": 0}}, "all methods": {"on_each_member's_sign": {"agree": 3, "disagree": 0}, "on_each_pair's_order": {"agree": 3, "disagree": 0}}, "HSE06-D3(BJ) against r²SCAN+rVV10": {"on_each_member's_sign": {"agree": 3, "disagree": 0}, "on_each_pair's_order": {"agree": 3, "disagree": 0}, "mean_difference": -0.16, "mean_absolute_difference_as_percent_of_the_mean_size": 16.8, "mean_absolute_difference_in_changes_between_members_as_percent_of_their_mean_size": 5.6}, "rev-vdW-DF2 against r²SCAN+rVV10": {"on_each_member's_sign": {"agree": 3, "disagree": 0}, "on_each_pair's_order": {"agree": 3, "disagree": 0}, "mean_difference": -0.02, "mean_absolute_difference_as_percent_of_the_mean_size": 2.1, "mean_absolute_difference_in_changes_between_members_as_percent_of_their_mean_size": 9.3}, "CCSD(T) on a cluster against r²SCAN+rVV10": {"on_each_member's_sign": {"agree": 3, "disagree": 0}, "on_each_pair's_order": {"agree": 3, "disagree": 0}, "mean_difference": -0.0433, "mean_absolute_difference_as_percent_of_the_mean_size": 4.6, "mean_absolute_difference_in_changes_between_members_as_percent_of_their_mean_size": 3.7}, "RPBE against r²SCAN+rVV10": {"on_each_member's_sign": {"agree": 3, "disagree": 0}, "on_each_pair's_order": {"agree": 3, "disagree": 0}, "mean_difference": 0.347, "mean_absolute_difference_as_percent_of_the_mean_size": 36.5, "mean_absolute_difference_in_changes_between_members_as_percent_of_their_mean_size": 14.8}, "ωB97M-V on a cluster against r²SCAN+rVV10": {"on_each_member's_sign": {"agree": 3, "disagree": 0}, "on_each_pair's_order": {"agree": 3, "disagree": 0}, "mean_difference": 0.00333, "mean_absolute_difference_as_percent_of_the_mean_size": 1.8, "mean_absolute_difference_in_changes_between_members_as_percent_of_their_mean_size": 7.4}}}]}